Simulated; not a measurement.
{"formula": "La2Ti2O7", "space_group": "P2_1", "property": "relaxed structure and ground state", "method": {"name": "r²SCANh", "program": "dft", "in_general": "The crystal is relaxed with density functional theory in a plane-wave PAW code, using r²SCANh, a hybrid of r²SCAN with a tenth of exact exchange, with spin. DFT starts from a learned potential's guess (PET-MAD or PET-OMat) where that lies near the starting structure, and from the starting structure too where the guess goes far. A few collinear magnetic orders are tried wherever a moment survives, and the relaxation keeps the starting symmetry unless such an order lowers it. All this is at 0 K, for perfectly ordered crystals, without zero-point energy, spin–orbit coupling, a Hubbard U or long-range dispersion forces. Here r²SCAN relaxes each crystal first and searches its magnetic orders. r²SCANh then relaxes it again on a coarser k-mesh, and its energy is corrected to the usual mesh by the change that r²SCAN shows between the two. That leaves an error of about 2 meV per atom in an insulator, and up to 20 in a metal. Where both functionals give a crystal no moments and a gap of over 0.15 eV, and r²SCAN shows that the coarser mesh displaces its structure, that is corrected in the same way."}, "structure": {"cell": {"a": 7.766, "b": 5.552, "c": 13.052, "beta": 98.57}, "sites": [["La", "2a", 0.1476, 0, 0.082], ["La", "2a", 0.2265, 0.5902, 0.4022], ["La", "2a", 0.279, 0.0955, 0.6144], ["La", "2a", 0.3505, 0.5429, 0.8893], ["Ti", "2a", 0.0318, 0.5842, 0.6192], ["Ti", "2a", 0.0775, 0.0531, 0.8225], ["Ti", "2a", 0.417, 0.5488, 0.1742], ["Ti", "2a", 0.4726, 0.0855, 0.3792], ["O", "2a", 0.0326, 0.3312, 0.5173], ["O", "2a", 0.03, 0.8945, 0.6862], ["O", "2a", 0.0865, 0.793, 0.9074], ["O", "2a", 0.1022, 0.3847, 0.7259], ["O", "2a", 0.1216, 0.2729, 0.93], ["O", "2a", 0.1741, 0.631, 0.1953], ["O", "2a", 0.2234, 0.0513, 0.3929], ["O", "2a", 0.2733, 0.6595, 0.5933], ["O", "2a", 0.3273, 0.0217, 0.8081], ["O", "2a", 0.3836, 0.2784, 0.103], ["O", "2a", 0.4034, 0.7628, 0.0614], ["O", "2a", 0.4383, 0.3991, 0.3153], ["O", "2a", 0.4766, 0.3303, 0.5194], ["O", "2a", 0.489, 0.8909, 0.271]], "relaxed_in": "r²SCANh", "starting_structure": "a measured one from the Crystallography Open Database", "before_relaxation": {"space_group": "P2_1", "cell": {"a": 7.8, "b": 5.546, "c": 13.011, "beta": 98.6}, "sites": [["La", "2a", 0.1475, 0, 0.0836], ["La", "2a", 0.2259, 0.587, 0.4007], ["La", "2a", 0.2789, 0.0913, 0.6138], ["La", "2a", 0.3502, 0.5387, 0.8909], ["Ti", "2a", 0.032, 0.5783, 0.6191], ["Ti", "2a", 0.078, 0.0467, 0.8228], ["Ti", "2a", 0.4167, 0.5438, 0.1737], ["Ti", "2a", 0.4729, 0.0815, 0.38], ["O", "2a", 0.03, 0.3173, 0.516], ["O", "2a", 0.033, 0.8813, 0.687], ["O", "2a", 0.089, 0.7873, 0.909], ["O", "2a", 0.098, 0.3723, 0.726], ["O", "2a", 0.121, 0.2633, 0.932], ["O", "2a", 0.175, 0.6203, 0.2], ["O", "2a", 0.224, 0.0423, 0.391], ["O", "2a", 0.275, 0.6433, 0.59], ["O", "2a", 0.327, 0.0183, 0.812], ["O", "2a", 0.387, 0.2723, 0.102], ["O", "2a", 0.401, 0.7523, 0.06], ["O", "2a", 0.441, 0.3863, 0.311], ["O", "2a", 0.479, 0.3153, 0.52], ["O", "2a", 0.483, 0.8783, 0.271]]}}, "values": {"volume_Å3_per_atom": 12.65, "density_g_per_cm3": 5.8, "band_gap_eV": 4.22, "least_direct_gap_eV": 4.24, "magnetic_order": "none"}, "measured": ["Measured at an unlisted temperature: a = 7.800 Å, b = 5.546 Å, c = 13.011 Å and β = 98.60° (Gasperin, Acta Crystallographica B, 1975; COD 1001022). The relaxed volume is the same. In the measured cell, the relaxed fractional coordinates put every atom within 0.07 Å of its measured place."], "notes_on_the_results": {"notes": ["Relaxed La₂Ti₂O₇: space group P2_1, 44 atoms in the primitive cell, 12.65 Å³ per atom, 5.80 g/cm³", "Neighbours: La1 has 7 O at 2.38 to 2.53 Å [2 more O at 3.40 to 3.45 Å]. La2 has 10 O at 2.38 to 2.99 Å [2 more O at 3.27 to 3.30 Å]. La3 has 9 O at 2.44 to 2.87 Å [3 more O at 3.12 to 3.14 Å]. La4 has 10 O at 2.43 to 3.13 Å. Ti1, Ti2, Ti3 and Ti4 have 6 O (5 at 1.76 to 2.00 and 1 at 2.24 to 2.30 Å) [TiO₆ octahedron, uneven bonds, angles 78 to 103°]. O1 and O13 have 2 Ti (1 at 1.93 to 1.94 and 1 at 2.24 to 2.28 Å) and 3 La at 2.48 to 2.75 Å. O2, O6, O8 and O12 have 2 Ti at 1.93 to 2.00 Å (139 to 150° apart) and 2 La at 2.38 to 2.68 Å. O3, O5 and O11 have 1 Ti at 1.82 to 1.88 Å and 3 La at 2.43 to 2.54 Å. O4 and O14 have 2 Ti (1 at 1.80 and 1 at 2.26 to 2.30 Å) (152 to 153° apart) and 2 La at 2.68 to 2.80 Å. O7 has 2 Ti at 1.97 and 1.98 Å (165° apart) and 3 La (1 at 2.56, 1 at 2.87 and 1 at 2.99 Å). O9 has 2 Ti at 1.97 and 1.98 Å (165° apart) and 3 La (1 at 2.53, 1 at 2.86 and 1 at 3.08 Å). O10 has 1 Ti at 1.76 Å and 2 La at 2.38 and 2.43 Å. The shortest La–Ti distance is 3.33 Å, Ti–Ti 3.69 Å and La–La 3.87 Å.", "Formation energy: −3.678 eV per atom, from double hcp La (space group P6_3/mmc), hcp Ti (space group P6_3/mmc) and O₂ molecules.", "Magnetism: no moments.", "r²SCAN had relaxed the crystal to 12.73 Å³ per atom.", "Band gap (r²SCANh): 4.22 eV, indirect, from a point near k = (0, 0.18, 0) to Γ. At their nearest, the two edges' k-points lie 0.20 Å⁻¹ apart. The least direct gap is 4.24 eV, at Γ. On this structure r²SCAN's gap is 3.34 eV, and its least direct gap is 3.36 eV. Here k is in the reciprocal axes of the conventional cell."]}, "run_times": {"this_calculation": ["The learned potential PET-MAD, first guess at the structure, which DFT may not use (44 atoms): 22 s on 4 vCPUs (AMD EPYC).", "r²SCAN single point, 3 runs (44 atoms): from 27 s (18 k-points, spin-polarised) to 42 s (80 k-points) on 16 vCPUs, summing to 1.8 min.", "r²SCAN single point (44 atoms, 9 k-points): 14 s on 4 vCPUs (AMD EPYC).", "r²SCAN relaxation (44 atoms, 18 k-points, 7 steps): 21 s on 16 vCPUs (AMD EPYC).", "r²SCANh relaxation (44 atoms, 9 k-points, 7 steps): 99 s on 16 vCPUs (AMD EPYC).", "r²SCAN single point with band energies, 2 runs (44 atoms, 18 k-points): 19 s (bands at 15 k-points) and 54 s (bands at 72 k-points) on 16 vCPUs.", "r²SCANh single point with band energies (44 atoms, 12 k-points, bands at 1 k-point): 2.0 min on 16 vCPUs (Intel Xeon).", "Together these used 1.9 vCPU-hours."]}}